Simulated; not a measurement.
{"formula": "In4Se3S", "space_group": "Pmn2_1", "property": "relaxed structure and formation energy", "method": {"name": "r²SCAN+rVV10", "program": "dft", "known_error": "On layered crystals in our tests, it missed measured formation enthalpies by 0.08 eV per atom and volumes by 1.9% on average. Its competing phases and elements may have used any of our builds. Put on one zero, their energies agreed within 0.13 meV per atom in nine of ten, but about one magnetic run in fifty ended in another state."}, "notes": ["A learned potential took the relaxation's first steps, and DFT finished it. No distortion of lower symmetry was looked for, except any that an order of spins or orbitals brings, so the crystal may be unstable against one.", "The hull is built from a list of measured and predicted phases of these elements, in the same method. Most of those were relaxed by a learned potential and then loosely by DFT, which in a few left the potential's cell as it was.", "A label such as In1 counts that element's sites, in the structure's order.", "The formation energy is relative to fcc In, trigonal Se and orthorhombic S₈.", "Our list of phases has no other structure of this formula, so none was compared."], "caution": "Some of these results are doubtful; see the notes after them.", "values": {"formation_energy_eV_per_atom": -0.519, "energy_above_hull_meV_per_atom": 149, "cohesive_energy_eV_per_atom": 3.24, "band_gap_eV": 0.98, "gap_is_direct": false, "least_direct_gap_eV": 1.07, "density_g_per_cm3": 4.71, "volume_Å3_per_atom": 32.11, "magnetic_order": "none", "dimensions_of_bonding": 2, "is_polar": true, "nearest_neighbours_Å": {"In–S": 2.47, "In–Se": 2.58}, "neighbours": {"In1": "3 Se (2 at 2.95 and 1 at 3.00 Å) [InSe₃ trigonal pyramid]", "In2": "1 S at 2.83 Å and 2 Se at 2.94 Å [InSSe₂ trigonal pyramid]", "In3": "1 S at 2.47 Å and 3 Se (1 at 2.58, 1 at 2.59 and 1 at 2.62 Å) [InSSe₃ tetrahedron, angles 104 to 118°]", "Se1": "3 In (2 at 2.58 and 1 at 3.00 Å, the nearest two 103° apart)", "Se2": "4 In (2 at 2.59 to 2.62 and 2 at 2.94 to 2.95 Å, the nearest two 105° apart)", "S": "3 In (2 at 2.47 and 1 at 2.83 Å, the nearest two 107° apart)"}, "shortest_distances_of_other_pairs_Å": {"In–In": 3.96}, "lowest_mixture_of_other_formulas": [{"formula": "InSe", "space_group": "R3m", "share_of_atoms": 0.75, "formation_energy_eV_per_atom": -0.654, "structure_is_from": "the Materials Project"}, {"formula": "InS", "space_group": "Pnnm", "share_of_atoms": 0.25, "formation_energy_eV_per_atom": -0.706, "structure_is_from": "the Materials Project"}], "energy_above_that_mixture_meV_per_atom": 149}, "structure": {"cell": {"a": 8.014, "b": 9.807, "c": 6.536}, "sites": [["In", "2a", 0, 0.1544, 0], ["In", "2a", 0, 0.8393, 0.4687], ["In", "4b", 0.2473, 0.6284, 0.9502], ["Se", "2a", 0, 0.2225, 0.5519], ["Se", "4b", 0.2502, 0.6271, 0.5495], ["S", "2a", 0, 0.762, 0.0514]], "relaxed_in": "r²SCAN+rVV10", "before_relaxation": {"source": "a calculated one from the Alexandria database", "space_group": "Pmn2_1", "cell": {"a": 8.199, "b": 9.926, "c": 6.734}, "sites": [["In", "2a", 0, 0.1628, 0], ["In", "2a", 0, 0.8354, 0.4675], ["In", "4b", 0.2469, 0.6301, 0.9548], ["Se", "2a", 0, 0.2209, 0.5517], ["Se", "4b", 0.2487, 0.6243, 0.5607], ["S", "2a", 0, 0.7625, 0.0523]]}}, "notes_on_the_results": {"notes": ["Through its 3 Se, In1 shares corners with 8 In (In–Se–In 86 to 132°). Through its 2 Se and 1 S, In2 shares corners with 8 In (In–Se/S–In 86 to 130°). Through its 3 Se and 1 S, In3 shares corners with 10 In (In–S/Se–In 96 to 132°).", "The strongest bonds, judged by their lengths, form layers, and the shortest contact between those is In–Se at 3.80 Å.", "No moments survive from a start with parallel spins.", "The band gap is indirect, from the zone-boundary point k = (0, 0, 0.5) to the zone-boundary point k = (0, 0.5, 0). The least direct gap lies at the zone-boundary point k = (0, 0.5, 0). Here k is in the reciprocal axes of the conventional cell.", "At its size, the gap in r²SCAN+rVV10 is typically 20 to 40% too narrow, by our tests, and can be under half the real one."]}, "run_times": {"relaxation_and_ground_state": ["The learned potential PET-MAD, first guess at the structure, which DFT may not use (16 atoms): 12 s on 4 vCPUs (AMD EPYC).", "r²SCAN+rVV10 single point (16 atoms, 24 k-points, spin-polarised): 40 s on 4 vCPUs (Intel Xeon).", "r²SCAN+rVV10 relaxation, 3 runs (16 atoms): from 17 s (72 k-points, 2 steps) to 31 s (54 k-points, 6 steps) on 16 vCPUs (AMD EPYC), summing to 74 s.", "r²SCAN+rVV10 single point with band energies, 2 runs (16 atoms, 54 k-points): 12 s (bands at 12 k-points) and 28 s (bands at 72 k-points) on 16 vCPUs (AMD EPYC).", "Together these used 34 vCPU-minutes."]}}